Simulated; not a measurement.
{"formula": "Ba3Zr2O7", "space_group": "I4/mmm", "property": "quasiparticle band gap", "method": {"name": "G₀W₀ from r²SCAN, without phonons or spin–orbit coupling, but for the values that name the coupling", "program": "dft", "known_error": "In our tests on 47 oxides of early transition metals, G₀W₀ from r²SCAN was nearly always too wide: by 0.3 eV on average against ten band gaps, and by 1.2 against 37 edges of absorption. With Ti, V or Cr that is probably partly because our basis is incomplete."}, "notes": ["For the gap with spin–orbit coupling, each band edge is moved as the coupling moves it in r²SCAN.", "Excitons absorb light below this gap: by some tens of meV in a covalent semiconductor, by up to several tenths of an eV in an oxide, and by 1 to 4 eV where molecular ions or separate groups, such as NO₂⁻ or VO₄³⁻, hold them.", "The DFT code gives the quasiparticle levels, and our own scripts extrapolate them in plane waves and k-points and interpolate them onto a denser mesh of k-points.", "Coordinates of k are in the reciprocal axes of the conventional cell."], "values": {"band_gap_eV": 5.19, "gap_type": "indirect", "valence_top_at": "zone-boundary point k = (0.5, 0.5, 0)", "conduction_bottom_at": "Γ", "least_direct_gap_eV": 5.41, "least_direct_gap_at": "Γ", "numerical_error_eV": 0.08, "quasiparticle_weight_at_valence_top": 0.76, "quasiparticle_weight_at_conduction_bottom": 0.82, "gap_between_the_same_states_in_r²SCAN_eV": 3.72, "gap_between_the_same_states_with_bare_exchange_eV": 13.8, "band_gap_with_spin_orbit_eV": 5.19, "least_direct_gap_with_spin_orbit_eV": 5.39}, "structure": {"cell": {"a": 4.204, "c": 21.853}, "sites": [["Ba", "2a", 0, 0, 0], ["Ba", "4e", 0, 0, 0.186], ["Zr", "4e", 0, 0, 0.4027], ["O", "2b", 0, 0, 0.5], ["O", "4e", 0, 0, 0.307], ["O", "8g", 0, 0.5, 0.0962]], "relaxed_in": "r²SCAN", "starting_structure": "a calculated one from the Materials Project"}, "ground_state": {"method": "r²SCAN", "program": "dft", "energy_above_hull_meV_per_atom": 0, "band_gap_eV": 3.72, "magnetic_order": "none"}, "notes_on_the_results": {"notes": ["On 72 k-points, with the screening and the empty bands cut off at 100 eV, G₀W₀'s gap is an unconverged 4.82 eV. Extrapolating the mesh, from 36 and 72 points, changes that by −0.01 eV. Extrapolating the basis, by runs with harder PAW files and cutoffs of up to 260 eV on a coarser mesh, and by a remainder that is fitted to higher cutoffs in small cells, changes it by +0.38 eV. The numerical error is about ±0.08 eV, mostly from the basis.", "Spin–orbit coupling changes r²SCAN's gap by under 0.02 eV."]}, "run_times": {"this_property": ["G₀W₀@r²SCAN quasiparticle energies with their ground state, 4 runs (12 atoms): from 9 s (2×2×2 k-mesh, 486 bands, 100 eV screening cutoff) to 38 s (2×2×2 k-mesh, 977 bands, 165 eV screening cutoff) on 4 vCPUs (AMD EPYC), summing to 97 s.", "G₀W₀@r²SCAN quasiparticle energies with their ground state, 2 runs (12 atoms): 31 s (72 k-points, 486 bands, 100 eV screening cutoff) and 47 s (2×2×2 k-mesh, 1,886 bands, 260 eV screening cutoff) on 16 vCPUs.", "r²SCAN single point with band energies (12 atoms, 64 k-points, bands at 10 k-points): 7 s on 4 vCPUs (AMD EPYC).", "r²SCAN+SOC single point with band energies (12 atoms, 64 k-points, with a search for the band edges over many further k-points): 23 s on 16 vCPUs (AMD EPYC).", "Together these used 34 vCPU-minutes."]}}